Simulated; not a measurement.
{"property": "adsorption energy", "adsorbate": "PH3", "adsorbate_name": "phosphine", "adsorbate_formula": "H3P", "surface": "bare NiAl(110)", "series": ["Adsorption of the hydrides of Si, P, S and Cl on bare NiAl(110), changing the element", "Adsorption of the hydrides of group 15 on bare NiAl(110), changing the element", "Adsorption of the compounds MH3 on bare NiAl(110), changing the central atom M", "Adsorption of PH3 on bare silicides and aluminides, changing the compound"], "definition": "The energy of the slab with one adsorbate, less those of the relaxed clean slab and the free adsorbate, so that a negative one means binding. It has no zero-point, thermal or spin–orbit term.", "method": "Plane-wave PAW DFT, with a dipole correction and Gaussian smearing of 0.2 eV, extrapolated to none. r²SCAN+rVV10 relaxed the slabs at a cutoff of 570 eV with a shifted 2×2 mesh, and their energies are single points with a Γ-centred 3×3 mesh. rev-vdW-DF2, vdW-DF2 and RPBE each relaxed the lowest structure and its references again, with no search of its own (so a looser form may be lower in it) and with the slab scaled to its own lattice, at 510 eV (570 for vdW-DF2). The free adsorbate is in a box, at Γ with 0.01 eV of smearing. The DFT code's cutoffs are the middle of a smooth edge, and its single points have its search for lower electronic states. The slab's runs have no spin.", "slab": "The slab was cut from the bulk crystal, with 4 atomic layers. The lowest 2 are held at the bulk's places. Its cell has 32 Ni and 32 Al, and one adsorbate on one side, which is 1.08 per nm².", "search": "The learned potential PET-MAD with D3 and another learned potential proposed poses from 208 starts and 48 further moves. DFT took a few steps in 8 trials, and went on to relax 3. The search was for the whole molecule, and didn't look for its reactions, whose products may lie much lower. Starts were put in contact, so a barrier may lie between the gas and a structure here.", "known_errors": "Against 16 measured energies of NH₃ and small organic molecules on Cu, Ag, Au and Pt, r²SCAN+rVV10 failed our check. It missed them by 0.22 eV on average (31% of their mean), always binding too strongly, and changes between like cases by 0.22 eV (42%). The other methods' errors in the energies were 11% in rev-vdW-DF2, 34% in vdW-DF2 and 55% in RPBE (4 cases). None of those adsorbates had P. Against the RPA on its own structures, on Cu, Ru, Mo and TiN, r²SCAN+rVV10 bound molecules more strongly by 0.42 eV on average (44%, in 38 cases), and atoms and radicals by 0.45 eV (12%, in 17). rev-vdW-DF2 did so by 21% and 13%. In 70 random cases, two searches that were at least as thorough as this one differed by over 0.05 eV in five (by up to 1.2 eV, or about 50%), and in a sixth only one of them found a minimum with the molecule whole. So a lower structure is missed in a few per cent or more. In 25 cases, 1.3 to 2 times the area moved the energy by 0.02 eV on average (1%), and 0.19 at most. On ten metallic faces two more held layers moved CO's and O's energies by 0.06 eV on average (2%), and by 0.13 at most.", "adsorption_energy_eV": {"r²SCAN+rVV10": -1.1, "rev-vdW-DF2": -0.92, "vdW-DF2": -0.44, "RPBE": -0.5}, "agreement": "The 4 functionals agree on the sign. They span 0.66 eV, or 60% of r²SCAN+rVV10's value.", "log10_of_the_desorption_rate_per_s": {"about": "Only an estimate, which takes the binding energy for the barrier. Its prefactor of 1e15 per second is assumed, and could be off by two or three powers of ten. Each 0.1 eV of error in the energy is about another, and r²SCAN+rVV10 mostly binds too strongly, so the true rate is probably higher, and may lie outside the range. A reaction may come first.", "150 °C": {"r²SCAN+rVV10": 2, "range_over_the_functionals": [2, 10]}, "300 °C": {"r²SCAN+rVV10": 5, "range_over_the_functionals": [5, 11]}}, "in_r²SCAN+rVV10": {"geometry": {"about": "A bond here is a distance within 0.4 Å of the sum of two covalent radii, or 0.3 Å with H.", "binding": "Its P is bonded to 1 Ni of the surface.", "bonds_to_the_surface": {"adsorbate P (which had bonds to 3 H) to surface Ni": {"ang": [2.15], "bond_index_ICOBI": [0.4]}}, "height_of_its_lowest_P_over_the_outermost_Al_and_Ni_ang": 2.28, "its_most_changed_bonds_free_and_adsorbed_ang": {"P–H": [[1.419, 1.414], [1.419, 1.416], [1.419, 1.416]]}, "angles_free_and_adsorbed_deg": {"at its bonded P": [[92.8, 92.8, 92.8], [96.7, 97.2, 97.4]]}, "largest_move_in_the_slab_but_for_H_ang": {"Ni": 0.23}, "shortest_distance_to_its_periodic_images_ang": 8.0}, "parts_of_the_energy_eV": {"straining_the_slab": 0.23, "straining_the_adsorbate": 0.03, "joining_the_two_in_those_shapes": -1.36}, "rVV10's_term_within_the_whole_eV": -0.2, "bader_charges_e": {"net_on_the_adsorbate's_atoms": 0.1, "at_its_closest_bonds_before_and_after": {"adsorbate P (which had bonds to 3 H)": [1.52, 1.65], "surface Ni": [-1.81, -1.4]}}, "dipole_of_the_free_adsorbate_debye": 0.64, "work_function_clean_and_covered_eV": [4.87, 4.17], "d_band_centre_of_the_clean_site_from_the_fermi_level_eV": {"Ni": -1.65}, "vibrations": {"about": "Harmonic and unscaled. The slab is fixed but for atoms bonded to the adsorbate (unless 6.5 or more times as heavy as their partner), so some modes are partly the slab's. The zero-point change is with all of it fixed. The adsorbed list has only modes with over 12% of their kinetic energy on the adsorbate. Modes against the surface are rough, and those under 100 cm⁻¹ aren't listed.", "free_per_cm": [2404, 2403, 2392, 1132, 1132, 1000], "adsorbed_per_cm": [2391, 2383, 2378, 1109, 1101, 1031, 547, 542, 346, 131], "change_of_zero_point_energy_on_adsorption_eV": 0.09}, "other_relaxed_structures": [{"binding": "Its P is bonded to 2 Ni of the surface; 1 of its H is bonded to 1 Ni of the surface.", "closest_bonds": ["adsorbate P (which had bonds to 3 H) to surface Ni, 2.15 Å", "adsorbate P (which had bonds to 3 H) to surface Ni, 2.27 Å"], "energy_from_the_same_zero_eV": -0.95}], "structure": {"about": "In Å, from the slab's nearest atom, with z along the outward normal.", "cell_ang": [[11.43, 0.0, 0.0], [-5.715, 8.082, 0.0], [0.0, 0.0, 23.0]], "adsorbate": ["P 0.04 0.00 2.15", "H 0.64 1.07 2.85", "H -1.17 -0.02 2.88", "H 0.69 -1.04 2.84"], "nearest_atoms_of_the_slab": ["Ni 0.00 0.00 0.00", "Al 1.47 -2.05 -0.10", "Al 1.46 2.04 -0.10", "Al -1.46 2.05 -0.08", "Al -1.46 -2.05 -0.09", "Ni -2.90 0.00 -0.24", "Ni 2.90 0.00 -0.24", "Ni 0.00 4.03 -0.23", "Ni 0.00 -4.03 -0.23", "Al 1.42 0.00 -2.11"]}}, "as_the_other_functionals_relaxed_it": {"rev-vdW-DF2": {"lattice_longer_by_percent": 0.8, "bond_from_its_P_to_Ni_ang": 2.18}, "vdW-DF2": {"lattice_longer_by_percent": 2.8, "bond_from_its_P_to_Ni_ang": 2.25}, "RPBE": {"lattice_longer_by_percent": 2.1, "bond_from_its_P_to_Ni_ang": 2.2}}, "orbital_levels_from_the_vacuum_eV": {"about": "An empty level within 1.2 eV of the vacuum is left out.", "r²SCAN+rVV10": {"free_adsorbate": {"highest_filled": -6.95}}}, "runs_below": "They are those on the slab with its adsorbate, and any that ran out of memory. The references' had like inputs, and are left out with their warnings. The first steps were stopped after six on purpose, which the DFT code can call a failure.", "run_times": ["relaxations with a learned potential, and not DFT (68 atoms): 15 s on one shared H100.", "search for poses with the learned potential PET-MAD-S 1.6.0 and D3 (68 atoms): 551 s on 16 vCPUs (AMD EPYC).", "r²SCAN+rVV10 first steps from several poses in the DFT code, 2 runs (68 atoms): 319 to 946 s each on 8 vCPUs (AMD EPYC, Intel Xeon).", "r²SCAN+rVV10 forces at displaced structures, for vibrations, in the DFT code, 2 runs (68 atoms): 913 to 1,373 s each on 8 vCPUs (AMD EPYC, Intel Xeon).", "r²SCAN+rVV10 single point, 4 runs (68 atoms): 172 to 908 s each on 8 vCPUs (AMD EPYC, Intel Xeon).", "rev-vdW-DF2 relaxation (68 atoms): 45 s on 8 vCPUs (AMD EPYC).", "rev-vdW-DF2 single point (68 atoms): 45 s on 8 vCPUs (AMD EPYC).", "vdW-DF2 relaxation (68 atoms): 161 s on 8 vCPUs (AMD EPYC).", "vdW-DF2 single point (68 atoms): 71 s on 8 vCPUs (AMD EPYC).", "RPBE relaxation (68 atoms): 99 s on 8 vCPUs (AMD EPYC).", "RPBE single point (68 atoms): 51 s on 8 vCPUs (AMD EPYC)."]}